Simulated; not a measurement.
{"formula": "Sb4Te3", "space_group": "R-3m", "property": "Bader charges", "method": {"name": "r²SCAN+rVV10, with Bader's analysis of the density", "program": "our DFT code", "known_error": "In our tests on over 100 crystals, our DFT code's and VASP's mean charges of an element differed by 0.01 e in the median, and by about 0.3 e at most, in perchlorates, where our DFT code's match a calculation with all the electrons."}, "notes": ["Sites are numbered by element in the order of the structure's list, and are given only where an element's atoms differ by 0.05 e or more.", "A Bader charge is not an oxidation state: in a salt it's usually smaller, and in an alloy it also counts how the atoms share the space.", "Our own script averages the atoms' charges, and gives any maximum of the density on a bond between two like atoms of a non-metal or metalloid to those atoms.", "Electrons between the atoms, as in an electride, count as an atom's unless the density has a maximum there.", "The values leave out spin–orbit coupling.", "The remaining notes are on the crystal's structure and ground state.", "The ground state's two gaps alone don't show whether spin–orbit coupling has inverted the bands."], "caution": "The crystal's structure or ground state is in some doubt; see the notes after the results.", "structure": {"cell": {"a": 4.304, "c": 42.137}, "sites": [["Sb", "6c", 0, 0, 0.1485], ["Sb", "6c", 0, 0, 0.2868], ["Te", "3a", 0, 0, 0], ["Te", "6c", 0, 0, 0.4201]], "relaxed_in": "r²SCAN+rVV10", "starting_structure": "a calculated one from the Materials Cloud three-dimensional crystals database, as copied in the data set Massive Atomic Diversity"}, "values": {"mean_charges_e": {"Sb": 0.3, "Te": -0.4}, "charges_of_unlike_sites_e": {"Sb1": 0.04, "Sb2": 0.56, "Te1": -0.49, "Te2": -0.36}, "mean_basin_volumes_Å3": {"Sb": 29.4, "Te": 35.8}}, "ground_state": {"method": "r²SCAN+rVV10", "program": "our DFT code", "energy_above_hull_meV_per_atom": 6, "magnetic_order": "none"}, "notes_on_the_results": {"notes": ["The remaining notes are on the crystal's structure and ground state.", "The ground state's bands, in r²SCAN+rVV10, touch or overlap only slightly, and that functional can close a real gap."]}, "run_times": {"this_property": ["Our DFT code, r²SCAN+rVV10 single point with Bader charges (7 atoms, 196 k-points): 16 s on 4 vCPUs (AMD EPYC)."]}}